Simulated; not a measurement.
{"formula": "Fe2GeO4", "space_group": "Fd-3m", "property": "relaxed structure and ground state", "method": {"name": "rev-vdW-DF2", "program": "VASP 6.6.1", "in_general": "The crystal is relaxed with density functional theory in VASP, a plane-wave PAW code, using rev-vdW-DF2, a nonlocal van der Waals functional, with spin. DFT starts from a learned potential's guess (PET-MAD or PET-OMat) where that lies near the starting structure, and from the starting structure too where the guess goes far. A few collinear magnetic orders are tried wherever a moment survives, and the relaxation keeps the starting symmetry unless such an order lowers it. All this is at 0 K, for perfectly ordered crystals, without zero-point energy, spin–orbit coupling or a Hubbard U. VASP gives the energies, forces and stresses, and our own optimiser moves the atoms and the cell, with the stress corrected for the finite cutoff.", "caveats": ["This functional's exchange is a GGA's, which makes a magnetic insulator's gap far too narrow, or closes it. In our test rev-vdW-DF2 gave NiCl₂ 1.0 eV, where HSE06 gave 4.2.", "The ground state's runs didn't search the filling of the open d or f shell, so a state of lower energy, perhaps with a gap, may have been missed."]}, "notes": ["This functional's exchange is a GGA's, which makes a magnetic insulator's gap far too narrow, or closes it. In our test rev-vdW-DF2 gave NiCl₂ 1.0 eV, where HSE06 gave 4.2."], "caution": "Some of these results are doubtful; see the notes after them.", "values": {"volume_Å3_per_atom": 10.58, "density_g_per_cm3": 5.57, "formation_energy_eV_per_atom": -1.372, "band_gap_eV": 0.0, "magnetic_order": "ferromagnetic", "net_spin_moment_μB_per_formula_unit": 8.0, "largest_atomic_spin_moment_μB": 3.4}, "structure": {"origin_choice": 2, "cell": {"a": 8.399}, "sites": [["Fe", "16c", 0, 0, 0], ["Ge", "8b", 0.375, 0.375, 0.375], ["O", "32e", 0.2515, 0.2515, 0.2515]], "relaxed_in": "rev-vdW-DF2", "starting_structure": "a measured one from the Crystallography Open Database", "before_relaxation": {"space_group": "Fd-3m", "origin_choice": 2, "cell": {"a": 8.413}, "sites": [["Fe", "16c", 0, 0, 0], ["Ge", "8b", 0.375, 0.375, 0.375], ["O", "32e", 0.2534, 0.2534, 0.2534]]}}, "measured": ["Measured at an unlisted temperature: a = 8.413 Å (Welch et al., Mineralogical Magazine, 2001; COD 9009520). The relaxed volume is 0.5% smaller. In the measured cell, the relaxed fractional coordinates put every atom within 0.03 Å of its measured place."], "notes_on_the_results": {"notes": ["Relaxed Fe₂GeO₄: space group Fd-3m, 14 atoms in the primitive cell, 10.58 Å³ per atom, 5.57 g/cm³", "Neighbours: Fe has 6 O at 2.11 Å [FeO₆ octahedron]. Ge has 4 O at 1.80 Å [GeO₄ tetrahedron]. O has 1 Ge at 1.80 Å and 3 Fe at 2.11 Å. The shortest Fe–Fe distance is 2.97 Å, Fe–Ge 3.48 Å and Ge–Ge 3.64 Å.", "Formation energy: −1.372 eV per atom, from ferromagnetic bcc Fe (space group Im-3m), Ge (space group Fd-3m) and O₂ molecules.", "Magnetism: undecided, since the lowest states are too close to rank with confidence. One has opposed spins and no net moment, and the results here are for another, which is ferromagnetic, with a net moment of 8.00 μB per formula unit (μ₀M = 1.259 T). The moments within atomic spheres, whose radii are about 0.4 of each atom's shortest bond and so grow with it, are Fe 3.40, O 0.15 μB.", "This is the lowest state found from six collinear starts. On the structure relaxed from parallel spins, rougher runs with fewer k-points give the states these energies in meV per Fe, by the share of Fe–Fe pairs that are opposed: parallel, 0; 1/4 at 2.97 Å and half at 5.14 Å, +49; 1/3 at 2.97 Å and 2/3 at 5.14 Å, +64; 2/3 at 2.97 Å and 1/3 at 5.14 Å, +125. With each relaxed and with the full k-points, the best other state lies 2.5 meV per Fe higher. The list leaves out further states, from +159 up.", "The Fe ions lie on a symmetry axis with their d level partly filled, and no run started from a Jahn–Teller distortion that alternates from ion to ion. So rev-vdW-DF2 could have missed a gap that needs such a distortion, or an order of the orbitals or charges.", "Band gap (rev-vdW-DF2): none, so it is a metal. The density of states at the Fermi level, averaged over about 0.1 eV, is 0.53 per eV per atom. Its spin polarisation is 99%, in favour of the minority spin. It is on the verge of being a half-metal, and isn't counted as one: the majority spin has a gap of 0.81 eV, with the Fermi level within 0.05 eV of its upper edge."]}, "run_times": {"this_calculation": ["VASP, rev-vdW-DF2 single point, 7 runs (14 atoms): from 41 s (5×5×5 k-mesh, light settings) to 3.6 min (8×8×8 k-mesh, spin-polarised) on 16 vCPUs, summing to 13 min.", "VASP, rev-vdW-DF2 single point, 4 runs (28 atoms, spin-polarised): from 2.6 min (64 k-points, light settings) to 18 min (256 k-points) on 32 vCPUs, summing to 27 min.", "The learned potential PET-OMat, finite-difference Hessian to precondition DFT's relaxation, 3 runs: from 8 s (14 atoms) to 10 s (28 atoms) on 4 vCPUs (Intel Xeon), summing to 27 s.", "VASP, rev-vdW-DF2 relaxation, 2 runs (14 atoms, 5×5×5 k-mesh): 5.1 min (7 steps) and 6.3 min (spin-polarised, 4 steps) on 16 vCPUs (Intel Xeon).", "VASP, rev-vdW-DF2 relaxation (28 atoms, 64 k-points, spin-polarised, 11 steps): 40 min on 32 vCPUs (AMD EPYC).", "VASP, rev-vdW-DF2 single point with band energies (14 atoms, 8×8×8 k-mesh, bands at 49 k-points, spin-polarised): 5.9 min on 16 vCPUs (Intel Xeon).", "Together these used 44 vCPU-hours."]}}